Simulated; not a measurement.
{"formula": "NiGe(BO3)2", "space_group": "R-3", "property": "magnetic ground state among collinear orders", "method": {"name": "r²SCAN+U (U = 2.4 eV on Ni)", "program": "dft", "known_error": "On oxides and halides with a U in our tests, it told rightly whether a magnet has a net moment or is an antiferromagnet in 158 of 184, missed measured ordered moments by 0.3 μB on average, and gave an order to 10 of 11 that really have none. Its competing phases and elements may have used one too. Put on one zero, their energies agreed within 0.13 meV per atom in nine of ten, but about one magnetic run in fifty ended in another state."}, "notes": ["The moments are spins alone, and a site's is that within a sphere whose radius is about 0.4 of its atom's shortest bond.", "In our tests on oxides of divalent Mn or Ni, the gap in r²SCAN with a U was mostly too narrow, by up to 1.8 eV."], "caution": "Some of these results are doubtful; see the notes after them.", "values": {"magnetic_order": "ferromagnetic", "kind_of_order_is_decided_in_this_method": false, "net_moment_μB_per_formula_unit": 2.0, "magnetisation_T": 0.27, "site_moments_μB": {"Ni": 1.74}, "list_of_orders": [{"order": "spins opposed in none of the Ni–Ni pairs at 4.57 Å and all at 5.43 Å", "energy_meV_per_magnetic_atom": 0.0}, {"order": "parallel spins", "energy_meV_per_magnetic_atom": 0}, {"order": "spins opposed in 2/3 of the Ni–Ni pairs at 4.57 Å and 1/3 at 5.43 Å", "energy_meV_per_magnetic_atom": 0.3}, {"order": "spins opposed in 2/3 of the Ni–Ni pairs at 4.57 Å and 2/3 at 5.43 Å", "energy_meV_per_magnetic_atom": 0.3}]}, "structure": {"cell": {"a": 4.568, "c": 14.249}, "sites": [["Ni", "3a", 0, 0, 0], ["Ge", "3b", 0, 0, 0.5], ["B", "6c", 0, 0, 0.2433], ["O", "18f", 0.0209, 0.3111, 0.2447]], "relaxed_in": "r²SCAN+U (U = 2.4 eV on Ni)", "starting_structure": "a calculated one from the Open Quantum Materials Database"}, "ground_state": {"method": "r²SCAN+U", "program": "dft", "energy_above_hull_meV_per_atom": 0}, "notes_on_the_results": {"notes": ["By their coarse meshes of k-points, the list's energies can be several meV off.", "The lowest orders that were compared lie within 1 meV per magnetic atom of each other, so in this method the crystal would order only below about 10 K, if at all, unless other pairs of spins couple more strongly.", "The magnetic order is undecided, since the lowest states are too close to rank with confidence. One of them has opposed spins and no net moment, and the values are for another.", "This is the lowest state found from five collinear starts. The list's distances and energies, per Ni, are from rougher runs with fewer k-points, on the structure relaxed from parallel spins. With the full k-points, and relaxed only where that promised a gain, the best other state lies within 0.1 meV per Ni of it. The gap depends on the order: in r²SCAN+U and on the same k-points, another state, with opposed spins and no net moment, has a gap that is 0.15 eV wider. The list leaves out the state without moments, which lies at +2860."]}}